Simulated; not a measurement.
{"formula": "SrIr4Si3", "space_group": "P4/mmm", "property": "electric field gradients and quadrupole couplings", "method": {"name": "r²SCAN", "program": "dft", "known_error": "These runs use's own PAW data, which differ from the ground state's."}, "notes": ["The gradients are for atoms at rest. Vzz is the tensor's principal value of largest size. A coupling is the size of eQVzz/h, for the isotope's tabulated quadrupole moment Q (Stone, IAEA, INDC(NDS)-0833, 2021). A site's number counts its element's sites in the structure's order.", "Spin–orbit coupling is left out, which can move the gradients at and beside Ir. In our tests it moved some heavy elements' by next to nothing, and Bi's in Bi₂Se₃ by over half."], "caution": "Some of these results are doubtful; see the notes after them.", "values": {"sites": {"Sr": {"Vzz_1e21_V_per_m2": -7.11, "asymmetry": 0.0, "isotope": "87Sr", "quadrupole_coupling_size_MHz": 52.5, "highest_NQR_line_MHz": 8.74}, "Ir": {"Vzz_1e21_V_per_m2": 6.05, "asymmetry": 0.03, "Vzz_axis": "along c", "isotope": "191Ir", "quadrupole_coupling_size_MHz": 119, "highest_NQR_line_MHz": 59.7}, "Si1": {"Vzz_1e21_V_per_m2": 0.05, "asymmetry": 0.0}, "Si2": {"Vzz_1e21_V_per_m2": 2.45, "asymmetry": 0.0}}}, "structure": {"cell": {"a": 4.061, "c": 8.043}, "sites": [["Sr", "1a", 0, 0, 0], ["Ir", "4i", 0, 0.5, 0.3227], ["Si", "1b", 0, 0, 0.5], ["Si", "2h", 0.5, 0.5, 0.1752]], "relaxed_in": "r²SCAN", "starting_structure": "a calculated one from the Alexandria database"}, "ground_state": {"method": "r²SCAN", "program": "dft", "energy_above_hull_meV_per_atom": 28, "magnetic_order": "none"}, "notes_on_the_results": {"notes": ["At Ir, a coarser mesh of k-points changes the gradient by 12%.", "By Löwdin's projections in the DFT code, Ir's d orbitals hold 8.12 electrons, and dxy + dx²−y² − (dxz + dyz)/2 − dz² is −0.13, with z along the axis of Vzz. These counts move charge from anions to cations, so they compare only between sites with like neighbours, and to about 0.03 electron. A positive imbalance makes Vzz more positive, but uneven p orbitals, which aren't counted, often outweigh it.", "The gradient at Ir is less sure than the known error says.", "At Sr, Si1 and Si2, a coarser mesh of k-points may change the gradient by up to a quarter, or by 0.04 × 10²¹ V/m² where it is small."]}, "run_times": {"this_property": ["r²SCAN single point with electric field gradients (8 atoms, 2,744 k-points): 48 s on 4 vCPUs (Intel Xeon).", "r²SCAN single point with electric field gradients on a coarser k-mesh as a check (8 atoms, 1,440 k-points): 18 s on 4 vCPUs (Intel Xeon).", "r²SCAN single point (8 atoms, 648 k-points): 17 s on 4 vCPUs (AMD EPYC).", "Together these used 5.5 vCPU-minutes."]}}